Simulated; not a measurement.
{"formula": "IrPt3Sb8", "space_group": "R-3", "property": "relaxed structure and formation energy", "method": {"name": "r²SCAN", "program": "our DFT code", "known_error": "On compounds other than oxides and halides in our tests, it missed measured formation enthalpies by 0.06 eV per atom and volumes by 1.6% on average. Its competing phases and elements may have used any of our builds. Put on one zero, their energies agreed within 0.13 meV per atom in nine of ten, but about one magnetic run in fifty ended in another state."}, "notes": ["A learned potential took the relaxation's first steps, and DFT finished it. No distortion of lower symmetry was looked for, except any that an order of spins or orbitals brings, so the crystal may be unstable against one.", "The values with spin–orbit coupling rest on a further run, with no atom moved. All the others leave it out. In our tests on six compounds, our DFT code and VASP differed by 0.01 eV per atom on average in the coupling's effect on the formation energy.", "The hull is built from a list of measured and predicted phases of these elements, in the same method. Most of those were relaxed by a learned potential and then loosely by DFT, which in a few left the potential's cell as it was.", "In our tests the cohesive energies of 22 transition metals missed by 0.4 eV per atom on average, and a compound carries its elements' errors in proportion.", "The states at the Fermi level are averaged over about 0.1 eV.", "A label such as Sb1 counts that element's sites, in the structure's order.", "The formation energy is relative to fcc Ir, fcc Pt and rhombohedral Sb.", "Our list of phases has no other structure of this formula, so none was compared."], "values": {"formation_energy_eV_per_atom": -0.486, "energy_above_hull_meV_per_atom": 20, "cohesive_energy_eV_per_atom": 4.2, "band_gap_eV": 0.0, "states_at_fermi_level_per_eV_per_atom": 0.3, "unenhanced_sommerfeld_coefficient_mJ_per_K2_per_mol_of_atoms": 0.7, "density_g_per_cm3": 10.65, "volume_Å3_per_atom": 22.76, "magnetic_order": "none", "formation_energy_with_spin_orbit_eV_per_atom": -0.472, "band_gap_with_spin_orbit_eV": 0.0, "states_at_fermi_level_with_spin_orbit_per_eV_per_atom": 0.33, "dimensions_of_bonding": 3, "is_polar": false, "nearest_neighbours_Å": {"Ir–Sb": 2.65, "Pt–Sb": 2.69}, "neighbours": {"Ir": "6 Sb at 2.65 Å [octahedron, angles 85 to 95°]", "Pt": "6 Sb (2 at 2.69 and 4 at 2.71 Å) [octahedron, angles 84 to 96°]", "Sb1": "3 Pt at 2.69 Å and 1 Sb at 2.81 Å", "Sb2": "1 Ir at 2.65 Å, 2 Pt at 2.71 Å and 1 Sb at 2.81 Å"}, "lowest_mixture_of_other_formulas": [{"formula": "PtSb2", "space_group": "Pa-3", "share_of_atoms": 0.75, "formation_energy_eV_per_atom": -0.53, "structure_is_from": "the Materials Project"}, {"formula": "IrSb2", "space_group": "P2_1/c", "share_of_atoms": 0.25, "formation_energy_eV_per_atom": -0.434, "structure_is_from": "the Materials Project"}], "energy_above_that_mixture_meV_per_atom": 20}, "structure": {"cell": {"a": 9.166, "c": 11.264}, "sites": [["Ir", "3a", 0, 0, 0], ["Pt", "9e", 0.5, 0, 0], ["Sb", "6c", 0, 0, 0.3753], ["Sb", "18f", 0.0006, 0.2463, 0.8763]], "relaxed_in": "r²SCAN", "before_relaxation": {"source": "a guess, made by putting other elements into another crystal's structure, and relaxing or resizing it with learned potentials", "space_group": "R-3", "cell": {"a": 9.177, "c": 11.283}, "sites": [["Ir", "3a", 0, 0, 0], ["Pt", "9e", 0.5, 0, 0], ["Sb", "6c", 0, 0, 0.3757], ["Sb", "18f", 0.0012, 0.2462, 0.8762]]}}, "notes_on_the_results": {"notes": ["The relaxed crystal is itself among the listed phases, one built by analogy with a form of Pd₃AuSb₈.", "No lower state came from starting with parallel spins."]}, "run_times": {"relaxation_and_ground_state": ["The learned potential PET-MAD, first guess at the structure, which DFT may not use (12 atoms): 18 s on 4 vCPUs (AMD EPYC).", "Our DFT code, r²SCAN single point, 2 runs (12 atoms): 10 s (128 k-points, light settings) and 15 s (32 k-points, spin-polarised) on 4 vCPUs (AMD EPYC).", "Our DFT code, r²SCAN single point, 3 runs (12 atoms): from 8 s (128 k-points, spin-polarised, light settings) to 16 s (432 k-points) on 16 vCPUs (AMD EPYC), summing to 34 s.", "Our DFT code, r²SCAN relaxation (12 atoms, 128 k-points, 5 steps): 12 s on 16 vCPUs (AMD EPYC).", "Our DFT code, r²SCAN single point with band energies (12 atoms, 196 k-points, bands at 136 k-points): 14 s on 16 vCPUs (AMD EPYC).", "Our DFT code, r²SCAN single point with density of states (12 atoms, 81 k-points, 648-point k-mesh for the density of states): 12 s on 16 vCPUs (AMD EPYC).", "Our DFT code, r²SCAN+SOC single point with density of states (12 atoms, 81 k-points, 648-point k-mesh for the density of states): 35 s on 16 vCPUs (AMD EPYC).", "Together these used 31 vCPU-minutes."]}}